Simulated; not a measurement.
{"formula": "Sr2In2O5", "space_group": "Ima2", "property": "surface energy and band edges", "of": {"face": "(1 0 0)", "terminations": ["O, with In at 0.26 Å beneath it as cut", "Sr, with O at 0.50 Å beneath it as cut"]}, "method": {"name": "r²SCAN on a slab", "program": "dft"}, "notes": ["The cut breaks 22.6 Sr–O (2.64 to 2.81 Å) and 5.6 In–O (2.26 Å) bonds per nm², for the two new faces together.", "The slab's two sides differ, so its energy and stress are their means, and any pair of numbers is in the order of the terminations.", "The slab is bare and stoichiometric. A learned potential (PET-OMat) chose its cut.", "The remaining notes are on the crystal's structure and ground state.", "The gap of an oxide of Zn, Cd, In or tetravalent Sn in r²SCAN is often half the real one."], "caution": "Some of these results are doubtful; see the notes after them.", "values": {"mean_surface_energy_J_per_m2": null, "ionisation_energy_eV": null, "electron_affinity_eV": null}, "structure": {"cell": {"a": 15.86, "b": 6.066, "c": 5.836}, "sites": [["Sr", "8c", 0.107, 0.0251, 0], ["In", "4a", 0, 0, 0.4864], ["In", "4b", 0.25, 0.5634, 0.028], ["O", "4b", 0.25, 0.6177, 0.3858], ["O", "8c", 0.0162, 0.7441, 0.2403], ["O", "8c", 0.1385, 0.0781, 0.4435]], "relaxed_in": "r²SCAN", "starting_structure": "a measured one from the Crystallography Open Database", "slab": {"atoms": 54, "thickness_A": 23.8, "surface_cell": {"a": 5.84, "b": 6.07, "gamma": 90.0}}}, "ground_state": {"method": "r²SCAN", "program": "dft", "energy_above_hull_meV_per_atom": 47, "magnetic_order": "none"}, "notes_on_the_results": {"notes": ["As cut, the slab seems to have an electric field inside, from a polar cut or from charge that passes between its sides, and it wasn't relaxed. Another termination of this face needn't have one. Such a field tilts a slab's levels, and makes its energy depend on its thickness. So its figures are unreliable, and none is given as a value."], "on_the_method": {"known_error": "None applies, since it gives no value."}}, "run_times": {"this_property": ["The learned potential PET-OMat, screening and relaxations of candidate slabs, 4 runs (at most 128 atoms): from 1.8 min (1 face) to 5.6 min (12 faces) on 16 vCPUs, summing to 12 min.", "r²SCAN relaxation in a fixed cell, 6 runs (cell with vacuum): from 4.7 min (72 atoms, 6 k-points, 7 steps) to 26 min (108 atoms, 6 k-points, 7 steps) on 16 vCPUs (AMD EPYC), summing to 80 min.", "r²SCAN single point, 21 runs: from 28 s (36 atoms, 30 k-points) to 9.8 min (108 atoms, 8 k-points, cell with vacuum) on 16 vCPUs, summing to 54 min.", "r²SCAN single point, 3 runs (18 atoms): from 10 s (4×4×4 k-mesh) to 23 s (60 k-points) on 4 vCPUs (AMD EPYC), summing to 45 s.", "r²SCAN single point (108 atoms, 35 k-points, cell with vacuum): 10 min on 32 vCPUs (AMD EPYC).", "r²SCAN single point with band energies, 3 runs (108 atoms, cell with vacuum): from 18 min (8 k-points, bands at 18 k-points) to 23 min (12 k-points, bands at 17 k-points) on 16 vCPUs (AMD EPYC), summing to 61 min.", "r²SCAN single point with band energies, 2 runs (18 atoms, bands at 1 k-point): 10 s (32 k-points) and 13 s (64 k-points) on 4 vCPUs (AMD EPYC).", "HSE06 single point, 3 runs: from 1.9 min (18 atoms, 64 k-points) to 23 min (72 atoms, 3 k-points, cell with vacuum) on 16 vCPUs, summing to 45 min.", "HSE06 single point (72 atoms, 4 k-points, cell with vacuum): 32 min on 32 vCPUs (AMD EPYC).", "Together these used 90 vCPU-hours.", "These runs were for 6 cuts of its faces together."]}}